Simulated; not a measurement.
{"formula": "BaAu2Ga", "space_group": "Pmmn", "property": "electric field gradients and quadrupole couplings", "method": {"name": "r²SCAN", "program": "dft", "known_error": "These runs use's own PAW data, which differ from the ground state's."}, "notes": ["The gradients are for atoms at rest. Vzz is the tensor's principal value of largest size. A coupling is the size of eQVzz/h, for the isotope's tabulated quadrupole moment Q (Stone, IAEA, INDC(NDS)-0833, 2021).", "Spin–orbit coupling is left out, which can move the gradients at and beside Au. In our tests it moved some heavy elements' by next to nothing, and Bi's in Bi₂Se₃ by over half."], "caution": "Some of these results are doubtful; see the notes after them.", "values": {"sites": {"Ba": {"Vzz_1e21_V_per_m2": -7.5, "asymmetry": 0.04, "isotope": "137Ba", "quadrupole_coupling_size_MHz": 42.8, "highest_NQR_line_MHz": 21.4}, "Au": {"Vzz_1e21_V_per_m2": 23.2, "asymmetry": 0.21, "Vzz_axis": "at 76° to its shortest bond (to Ga)", "isotope": "197Au", "quadrupole_coupling_size_MHz": 306, "highest_NQR_line_MHz": 154}, "Ga": {"Vzz_1e21_V_per_m2": -1.77, "asymmetry": 0.96, "isotope": "69Ga", "quadrupole_coupling_size_MHz": 7.34, "highest_NQR_line_MHz": 4.2}}}, "structure": {"origin_choice": 2, "cell": {"a": 4.636, "b": 7.111, "c": 6.234}, "sites": [["Ba", "2a", 0.25, 0.25, 0.1244], ["Au", "4e", 0.25, 0.044, 0.6291], ["Ga", "2b", 0.25, 0.75, 0.3552]], "relaxed_in": "r²SCAN", "starting_structure": "a calculated one from the Open Quantum Materials Database"}, "ground_state": {"method": "r²SCAN", "program": "dft", "energy_above_hull_meV_per_atom": 88, "magnetic_order": "none"}, "notes_on_the_results": {"notes": ["By Löwdin's projections in the DFT code, Au's d orbitals hold 9.66 electrons, and dxy + dx²−y² − (dxz + dyz)/2 − dz² is −0.05, with z along the axis of Vzz. These counts move charge from anions to cations, so they compare only between sites with like neighbours, and to about 0.03 electron. A positive imbalance makes Vzz more positive, but uneven p orbitals, which aren't counted, often outweigh it.", "The gradient at Au is less sure than the known error says. Those of linear gold(I) were 11 to 38% too small, and those of square-planar gold(III) up to 1.9 mm/s off, most of all where the measured one is near zero.", "At Ba and Ga, a coarser mesh of k-points may change the gradient by up to a quarter, or by 0.04 × 10²¹ V/m² where it is small.", "Where the asymmetry is near 1, Vzz's sign and axis say little."]}, "run_times": {"this_property": ["r²SCAN single point with electric field gradients (8 atoms, 1,980 k-points): 2.8 min on 4 vCPUs (Intel Xeon).", "r²SCAN single point with electric field gradients on a coarser k-mesh as a check (8 atoms, 896 k-points): 65 s on 4 vCPUs (Intel Xeon).", "r²SCAN single point (8 atoms, 420 k-points): 48 s on 4 vCPUs (Intel Xeon).", "Together these used 19 vCPU-minutes."]}}